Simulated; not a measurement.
{"formula": "Hf", "space_group": "P6_3/mmc", "property": "surface energy and work function", "of": {"face": "(1 0 -1 0)", "termination": "half a plane of Hf, with Hf at 0.92 Å beneath it as cut"}, "method": {"name": "r²SCAN on a slab", "program": "dft", "known_error": "In our r²SCAN tests, work functions were 0.2 eV too low on average and up to 0.7 (37 faces of 16 crystals), and five elements' mean surface energies within 21% of measurement; compounds' are untested."}, "notes": ["The surface stress is rough: in our test on one face of a metal, it went from 0.8 to 1.9 N/m with the mesh and the thickness.", "The cut leaves half of one plane on each side, and a face that ends in a whole plane can have very different values.", "The cut breaks 43.0 Hf–Hf (3.15 to 3.19 Å) bonds per nm², for the two new faces together.", "The slab is bare and stoichiometric. A learned potential (PET-OMat) chose its cut and starting positions, from which r²SCAN relaxed it. A reconstruction may have been missed, and no other thickness was tried.", "The values leave out spin–orbit coupling.", "The remaining notes are on the crystal's structure and ground state.", "A crystal with this formula and space group has been made, but this one began from another, predicted structure, and needn't have the same arrangement of atoms."], "values": {"surface_energy_J_per_m2": 1.98, "work_function_eV": 3.75, "tensile_surface_stress_averaged_over_directions_N_per_m": 1.7, "outer_atoms_move_out_from_slab_middle_A": {"Hf": -0.28}}, "measured": ["Measured on Hf (cubic, Im-3m): work function 3.53 eV (high-temperature phase, wire heated in vacuum, thermionic emission).", "Measured on Hf (Im-3m): work function 3.53 eV (above the allotropic transition point).", "Measured on Hf (β, Im-3m): work function 3.53 eV."], "structure": {"cell": {"a": 3.193, "c": 10.196}, "sites": [["Hf", "2a", 0, 0, 0], ["Hf", "2c", "1/3", "2/3", 0.25]], "relaxed_in": "r²SCAN", "starting_structure": "a calculated one from the Alexandria database", "slab": {"atoms": 24, "thickness_A": 16.6, "surface_cell": {"a": 3.19, "b": 10.2, "gamma": 90.0}}}, "ground_state": {"method": "r²SCAN", "program": "dft", "energy_above_hull_meV_per_atom": 55, "magnetic_order": "none"}, "notes_on_the_results": {"notes": ["Another cut of this face gives 1.92 J/m².", "The remaining notes are on the crystal's structure and ground state.", "Another structure of this formula, a measured one (COD 1539076) in space group P6_3/mmc too but with its atoms arranged differently, lies 55 meV per atom below the crystal."]}, "run_times": {"this_property": ["The learned potential PET-OMat, first guess at the structure, which DFT may not use (4 atoms): 9 s on 4 vCPUs (Intel Xeon).", "The learned potential PET-OMat, screening and relaxations of candidate slabs, 3 runs (at most 112 atoms): from 17 s (1 face) to 1.9 min (14 faces) on 16 vCPUs (Intel Xeon), summing to 2.6 min.", "r²SCAN relaxation in a fixed cell, 4 runs (cell with vacuum): from 15 s (8 atoms, 144 k-points, 4 steps) to 1.8 min (24 atoms, 48 k-points, 6 steps) on 16 vCPUs (Intel Xeon), summing to 4.9 min.", "r²SCAN single point, 3 runs (24 atoms, cell with vacuum): from 34 s (85 k-points) to 1.7 min (102 k-points) on 16 vCPUs, summing to 3.6 min.", "r²SCAN single point, 4 runs: from 12 s (4 atoms, 2,023 k-points) to 81 s (4 atoms, 2,295 k-points) on 4 vCPUs, summing to 3.1 min.", "Together these used 3.2 vCPU-hours.", "These runs were for 4 cuts of its faces together."]}}